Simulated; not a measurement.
{"formula": "LaCu2SnSb", "space_group": "P4/nmm", "property": "electric field gradients and quadrupole couplings", "method": {"name": "r²SCAN", "program": "dft", "known_error": "In our tests on 74 crystals, 83 quadrupole couplings of various elements lay typically 10% from the measured ones, and within 25% four times in five, though small ones can be far off."}, "notes": ["The gradients are for atoms at rest. Vzz is the tensor's principal value of largest size. A coupling is the size of eQVzz/h, for the isotope's tabulated quadrupole moment Q (Stone, IAEA, INDC(NDS)-0833, 2021). A site's number counts its element's sites in the structure's order.", "Spin–orbit coupling is left out, which can move the gradients at and beside Sn and Sb. In our tests it moved some heavy elements' by next to nothing, and Bi's in Bi₂Se₃ by over half.", "The remaining notes are on the crystal's structure and ground state.", "r²SCAN puts grey tin, the reference for Sn, about 0.1 eV per atom too far below white tin, the metal (against the real difference in Mehl et al., arXiv:2010.07168). So a metal's formation energy can be about 0.1 eV too high for each Sn atom, as our fit to measured intermetallics also finds, with a wide scatter. That changes its energy above the hull only where elemental Sn is a competing phase."], "caution": "Some of these results are doubtful; see the notes after them.", "values": {"sites": {"La": {"Vzz_1e21_V_per_m2": 3.89, "asymmetry": 0.0, "isotope": "139La", "quadrupole_coupling_size_MHz": 19.4, "highest_NQR_line_MHz": 4.15}, "Cu1": {"Vzz_1e21_V_per_m2": -1.29, "asymmetry": 0.0, "Vzz_axis": "along c", "isotope": "63Cu", "quadrupole_coupling_size_MHz": 6.84, "highest_NQR_line_MHz": 3.42}, "Cu2": {"Vzz_1e21_V_per_m2": -0.35, "asymmetry": 0.0, "Vzz_axis": "along c (towards a neighbouring Sb)", "isotope": "63Cu", "quadrupole_coupling_size_MHz": 1.86, "highest_NQR_line_MHz": 0.928}, "Sn": {"Vzz_1e21_V_per_m2": -18.9, "asymmetry": 0.0}, "Sb": {"Vzz_1e21_V_per_m2": 3.96, "asymmetry": 0.0, "isotope": "121Sb", "quadrupole_coupling_size_MHz": 52.0, "highest_NQR_line_MHz": 15.6}}}, "structure": {"origin_choice": 2, "cell": {"a": 4.471, "c": 10.761}, "sites": [["La", "2c", 0.25, 0.25, 0.2449], ["Cu", "2a", 0.75, 0.25, 0], ["Cu", "2c", 0.25, 0.25, 0.6333], ["Sn", "2b", 0.75, 0.25, 0.5], ["Sb", "2c", 0.25, 0.25, 0.8684]], "relaxed_in": "r²SCAN", "starting_structure": "a calculated one from the Open Quantum Materials Database"}, "ground_state": {"method": "r²SCAN", "program": "dft", "energy_above_hull_meV_per_atom": 17, "magnetic_order": "none"}, "notes_on_the_results": {"notes": ["At Cu2, a coarser mesh of k-points changes the gradient by 12%.", "By Löwdin's projections, Cu1's d orbitals hold 9.78 electrons, and dxy + dx²−y² − (dxz + dyz)/2 − dz² is +0.01, with z along the axis of Vzz; Cu2's d orbitals hold 9.75 electrons, and dxy + dx²−y² − (dxz + dyz)/2 − dz² is 0.00, with z along the axis of Vzz. These counts move charge from anions to cations, so they compare only between sites with like neighbours, and to about 0.03 electron. A positive imbalance makes Vzz more positive, but uneven p orbitals, which aren't counted, often outweigh it.", "At La, Sn and Sb, a coarser mesh of k-points may change the gradient by up to a quarter, or by 0.04 × 10²¹ V/m² where it is small."]}, "run_times": {"this_property": ["r²SCAN single point with electric field gradients (10 atoms, 1,960 k-points): 23 s on 16 vCPUs (AMD EPYC).", "r²SCAN single point with electric field gradients (10 atoms, 800 k-points): 32 s on 4 vCPUs (AMD EPYC).", "r²SCAN single point (10 atoms, 384 k-points): 32 s on 4 vCPUs (AMD EPYC).", "Together these used 10 vCPU-minutes."]}}